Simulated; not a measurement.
{"series": "BF* → B* + F* on Mo(321)", "what_changes": "the layer that covers the face", "about": "These values are gathered from the members' own records, and the series may have further members that aren't given here. A pair of members is compared in the methods that have both. The methods disagree on it if two put it in opposite orders, each by more than any stated margin, and it's otherwise too close to tell if one is within that margin. Signs are counted likewise. A percentage is null where the mean size is within the margin. Agreement between methods doesn't show that they're right.", "quantities": [{"quantity": "the top above the reactants, in eV", "methods_and_checks": ["Plane-wave PAW DFT. rev-vdW-DF2 made the structures and vibrations, from starts that learned potentials proposed, and r²SCAN+rVV10, optB88-vdW and RPBE are single points on those structures. optB88-vdW is close kin to rev-vdW-DF2, so their agreement shows little. RPBE has no dispersion, so it binds large fragments too weakly, to the slab and to each other. A star marks what is adsorbed. Energies are electronic, with no zero-point energy unless they say so. PET-MAD ran with D3 dispersion. A covered cell keeps its whole layer, and no barrier to getting through that is counted. Against 15 barriers of small molecules on Ru, Rh, Ir and NiAl, derived from measurements (three are those of functionals that match molecular beams, one of them RPBE), the mean absolute error was 0.41 eV (46% of the mean size) in rev-vdW-DF2, 0.50 (55%) in r²SCAN+rVV10, 0.35 (39%) in optB88-vdW and 0.16 (18%) in RPBE. On average rev-vdW-DF2 put the 7 from the gas 0.56 eV (77%) too low, the 5 splittings on the surface 0.29 eV (31%) too low and the 3 recombinations 0.28 eV (22%) too high. In rev-vdW-DF2, 29 differences between them of over 0.2 eV (0.87 on average) were 58% off, and 86% had the right sign. So rev-vdW-DF2 missed our pass mark (0.2 eV and 25%, with differences under 50% off and 85% right in sign). RPBE met it. Trends between faces are barely tested. No measured case had a halogen, a precursor or a large ligand, or was on Mo or a silicide. That check is of clean faces. Among spectators only two values were checked, water's binding among O on Ru and CO's barrier to burning among O on Rh (with 0.44 of a layer, against the measured 0.5), and the mean absolute error was 0.18 eV (20% of the mean size) in rev-vdW-DF2, 0.33 (37%) in r²SCAN+rVV10, 0.18 (21%) in optB88-vdW and 0.27 (30%) in RPBE. These are too few for a pass."], "members": [{"member": "none", "rev-vdW-DF2": 0.63, "r²SCAN+rVV10": 0.58, "optB88-vdW": 0.63, "RPBE": 0.69}, {"member": "B*, 26 in the cell, or 23.4 a nm²", "note": "Its own record lists doubts. ", "rev-vdW-DF2": 1.09, "r²SCAN+rVV10": 1.19, "optB88-vdW": 1.07, "RPBE": 1.14}], "agreement": {"margin": 0.05, "all methods but RPBE": {"on_each_member's_sign": {"agree": 2, "disagree": 0}, "on_each_pair's_order": {"agree": 1, "disagree": 0}}, "all methods": {"on_each_member's_sign": {"agree": 2, "disagree": 0}, "on_each_pair's_order": {"agree": 1, "disagree": 0}}, "r²SCAN+rVV10 against rev-vdW-DF2": {"on_each_member's_sign": {"agree": 2, "disagree": 0}, "on_each_pair's_order": {"agree": 1, "disagree": 0}, "mean_difference": 0.025, "mean_absolute_difference_as_percent_of_the_mean_size": 8.7, "mean_absolute_difference_in_changes_between_members_as_percent_of_their_mean_size": 32.6}, "optB88-vdW against rev-vdW-DF2": {"on_each_member's_sign": {"agree": 2, "disagree": 0}, "on_each_pair's_order": {"agree": 1, "disagree": 0}, "mean_difference": -0.01, "mean_absolute_difference_as_percent_of_the_mean_size": 1.2, "mean_absolute_difference_in_changes_between_members_as_percent_of_their_mean_size": 4.3}, "RPBE against rev-vdW-DF2": {"on_each_member's_sign": {"agree": 2, "disagree": 0}, "on_each_pair's_order": {"agree": 1, "disagree": 0}, "mean_difference": 0.055, "mean_absolute_difference_as_percent_of_the_mean_size": 6.4, "mean_absolute_difference_in_changes_between_members_as_percent_of_their_mean_size": 2.2}}}]}